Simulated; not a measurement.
{"formula": "Rb2WCl2F4", "space_group": "C2/m", "property": "refractive index and optical absorption", "method": {"name": "r²SCAN+U by independent particles, moved to HSE06's gap, without excitons, local fields, phonons or spin–orbit coupling", "program": "dft", "known_error": "We have no test on magnets, and in our tests on 54 other crystals with direct gaps over 1.2 eV, it missed the refractive index measured below the gap by 3% on average."}, "notes": ["In a magnet one shift for all transitions is crude, and those within an ion's own shell, which colour many such crystals, are missing. If p, d or f levels of W form a band edge, spin–orbit coupling mixes them, which can brighten a weak or forbidden transition, though not one that parity forbids, and can shrink the spread between polarisations.", "Spin–orbit coupling, which is left out, may change the gap and this spectrum.", "The onsets share the error of HSE06's gap. In our one test on a magnet of a 4d or 5d metal HSE06's gap was about 2 eV wider than the measured one, and in 44 magnetic insulators of 3d metals it missed by 0.7 eV on average.", "The remaining notes are on the crystal's structure and ground state.", "The gap in r²SCAN+U may be too narrow, but a U on Mo or W can also open a gap in a crystal that is really a metal.", "The magnetic orders were compared without spin–orbit coupling, which is strong on W, and can change which is lowest.", "r²SCAN+U can choose the wrong magnetic order, or give one to a crystal that really has none."], "caution": "The crystal's structure or ground state is in some doubt; see the notes after the results.", "values": {"refractive_index_at_long_wavelengths": 1.64, "electronic_permittivity": 2.68, "refractive_index_at_589_nm": 1.66, "refractive_index_at_589_nm_by_polarisation": {"at 25° from c": 1.61, "along b": 1.63, "at 22° from a": 1.74}, "birefringence_at_long_wavelengths": 0.12, "birefringence_at_589_nm": 0.133, "abbe_number": null, "onset_of_direct_absorption_at_1_per_μm_eV": 3.95, "onset_above_band_gap_eV": 1.43, "onset_of_direct_absorption_at_10_per_μm_eV": 6.03, "direct_absorption_at_589_nm_per_μm": 0, "efficiency_of_an_ideal_solar_cell_0.5_μm_thick_by_direct_absorption_percent": 0.6}, "structure": {"cell": {"a": 12.167, "b": 6.243, "c": 5.169, "beta": 93.28}, "sites": [["Rb", "4i", 0.3598, 0, 0.3432], ["W", "2a", 0, 0, 0], ["Cl", "4i", 0.1826, 0, 0.823], ["F", "8j", 0.0496, 0.2266, 0.2397]], "relaxed_in": "r²SCAN+U (U = 3 eV on W)", "starting_structure": "a calculated one from the Alexandria database"}, "ground_state": {"method": "r²SCAN+U", "program": "dft", "energy_above_hull_meV_per_atom": 0, "magnetic_order": "antiferromagnetic", "kind_of_order_is_decided_in_this_method": false}, "notes_on_the_results": {"notes": ["Every transition is moved down by 0.19 eV, which makes the least direct gap 2.52 eV, as in HSE06. That is also its band gap.", "The transition across r²SCAN+U's least direct gap is forbidden or nearly so: its Kane energy 2|p|²/m is under 0.01 eV. No transition at that point up to 3.0 eV higher has a mean Kane energy of 1 eV.", "Direct absorption that is under 1 per μm, but can still matter in a thick piece, begins at the least direct gap of 2.52 eV.", "Some polarisation reaches 1 per μm at 2.67 eV, and each has done so by 3.98 eV. But they don't all reach it at once until 6.00 eV.", "Up to 10 eV, the mean ε₂, smoothed by 0.1 eV, has peaks of 1.2 at 6.1 eV, 1.9 at 6.6 eV, 4.6 at 7.2 eV and 4.2 at 7.7 eV.", "The mean index rises by 0.0194 from 656 to 486 nm, for an Abbe number of 34.1, which doesn't count, since the crystal absorbs at or near those wavelengths.", "Sunlight (AM1.5G) offers 5.9 mA/cm² above the band gap of 2.52 eV, of which a film 500 nm thick on a mirror, with no reflection at its front, absorbs 0.3. With only the radiative loss of a perfect absorber with that gap, a film's efficiency would be 0.6%.", "The remaining notes are on the crystal's structure and ground state.", "The magnetic order is undecided, since the lowest states are too close to rank with confidence.", "The gap depends on the order: in r²SCAN+U and on the same k-points, another state, with a net moment of 2.0 μB per formula unit, has a gap that is 0.12 eV narrower."]}, "run_times": {"this_property": ["HSE06 single point with band energies, 2 runs (18 atoms, 24 k-points, bands at 4 k-points, spin-polarised): 24 to 42 s each on 16 vCPUs (AMD EPYC).", "PBEsol+U single point, 2 runs (18 atoms, 8 k-points, spin-polarised): 10 to 11 s each on 4 vCPUs (Intel Xeon).", "PBEsol+U search for the lowest filling of the orbitals (18 atoms, 8 k-points, spin-polarised, light settings): 75 s on 4 vCPUs (Intel Xeon).", "r²SCAN+U single point with independent-particle optics (18 atoms, 96 k-points, 158 bands, k·p interpolation between the k-points, spin-polarised): 73 s on 16 vCPUs (Intel Xeon).", "r²SCAN+U single point with independent-particle optics (18 atoms, 96 k-points, 1 k-point for the optics, 44 empty bands, spin-polarised): 28 s on 16 vCPUs (AMD EPYC).", "Together these used 51 vCPU-minutes."]}}